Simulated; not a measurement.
{"material": "perovskite PbTiO₃, as a (001) film at +1% biaxial strain", "wanted": "its permittivity, soft modes and gap, as a capacitor's dielectric", "series": ["perovskite ATiO₃, as a (001) film at +1% biaxial strain: A changes", "perovskite PbTiO₃, as a (001) film under biaxial strain: the strain changes"], "method": "Plane-wave PAW DFT in VASP 6.6.1 (a patched build, r10), at 0 K and without spin, in a neutral periodic cell, Pb₄Ti₄O₁₂. It has a cutoff of 600 eV, mostly the GW potentials, a correction for Pulay stress, and 16 k-points, moved a quarter of a step off Γ. The learned potential PET-MAD searched for distortions from 34 shaken starts, in 2 orientations, and PBEsol relaxed its lowest minimum. Each functional relaxed the atoms and the lattice itself, and went on downhill wherever a vibration at Γ was unstable, alone or with a strain, whose stiffness was taken from the learned potential. So only distortions with this cell's period were tried. The film is a bulk cell with no surfaces, which can stretch and shear out of its plane. Its strain is counted from the stress-free cell's lattice in the same functional, made cubic at its own volume, and is positive in tension. Force constants are by central differences: along all 57 directions in PBEsol, and along the soft and polar ones (14 in r²SCAN+rVV10 and 14 in the LDA) in the others, with PBEsol's between the rest. Optical permittivities and Born charges are by perturbation theory, which VASP doesn't have for meta-GGAs. So each permittivity that is labelled r²SCAN+rVV10 has that functional's structure and forces, but PBEsol's optical part and Born charges on that structure. For fields of 1 MV/cm, the atoms are relaxed at fixed strain under the field's forces on their zero-field Born charges, with the symmetry that the field leaves. Gaps are on a finer mesh through Γ. A hybrid's is for the r²SCAN+rVV10 structure, as PBEsol's gap there plus the hybrid's change from it on a coarse mesh. The dielectric-dependent hybrid is PBE0 with its share of exact exchange set to 1 over PBEsol's mean optical permittivity there.", "definitions": "Permittivities are relative and at fixed strain, for one domain with classical ions at 0 K, and have no part from moving walls, hopping defects or carriers. a, b and c are the conventional axes of the ideal perovskite structure, as this cell deforms them. Where it shears them, values along a, b and c are along the three perpendicular directions that lie nearest to them. A mean is a third of the trace. A numerical range is for every force constant being 0.1 eV/Å² stiffer or softer, and a permittivity is given as over a value where a direction that carries a dipole is too flat to resolve. The permittivity between two fields is the change in electric displacement over the change in field, each applied to the relaxed cell. An axis's soft mode is the lowest transverse vibration that gives at least a tenth of the ions' permittivity along it, or else the one that gives most. Where several give about a tenth, a slight change in the forces can change which that is. Even with no strain, a film's plane can split equal vibrations, and so their share. A negative frequency is an imaginary one. A polar distortion is one that allows a polarisation which the ions on their ideal sites wouldn't, and may be only a dopant's off-centring. Shifts are from the nearest ideal sites, less the anions' mean shift. Their polarisation has no part from the electrons, and includes that of the atoms that move around a dopant or vacancy, which isn't ferroelectricity. Space groups hold within 0.012 Å, and coordinations are Hoppe's effective ones. A cell's framework is the bonds of the cations on Ti's sites, up to 1.3 times each one's mean length. The cell counts as its phase while it keeps most of the ideal framework's bonds, gains few others, and keeps roughly its shape, so it may be tilted, distorted, or rebuilt around a dopant.", "known_errors": ["Against measurements, where the first method is judged by marks that were set beforehand. In these checks alone, a cell with any polar distortion counts as having a 1/ε of 0, since none of the measured crystals is ferroelectric.", "1/ε of titanates and KTaO₃ at room temperature, in r²SCAN+rVV10, PBEsol and the LDA: 5 values are off by a mean 46%, 61% and 32%, or with signs −43%, −61% and −12% (mark 20%). That misses. Scored again afterwards, with each polar cell's own permittivity: 5 values are off by a mean 36%, 42% and 32%, or with signs −33%, −41% and −12%.", "1/ε of rutile, titanates and BaZrO₃ under 50 K, in r²SCAN+rVV10, PBEsol and the LDA: 6 values are off by a mean 32%, 49% and 31%, or with signs −27%, −49% and −2.7% (mark 20%). That misses.", "1/ε between undoped oxides or their axes, in r²SCAN+rVV10, PBEsol and the LDA: 20 changes are off by 23%, 24% and 26% of their mean size (mark 50%); the sign is right in 20, 20 and 20 of 20 (mark 80%). That passes. Scored again afterwards, with each polar cell's own permittivity: 20 changes are off by 24%, 26% and 26% of their mean size; the sign is right in 20, 19 and 20 of 20.", "Whether a crystal, alloy or strained film is ferroelectric when cold, in r²SCAN+rVV10, PBEsol and the LDA: it's right in 17, 15 and 17 of 19 (mark 80%). That passes.", "Anatase's soft mode under strain, with no measurement on strained rutile, in r²SCAN+rVV10, PBEsol and the LDA: 3 changes are off by 113%, 121% and 62% of their mean size (mark 50%); the sign is right in 3, 3 and 3 of 3 (mark 100%). That misses.", "SrTiO₃'s permittivity between ±1 MV/cm at room temperature, from a fit that is probably extrapolated, and which of two directions in rutile a field lowers more, in r²SCAN+rVV10, PBEsol and the LDA: 1 value is off by 39%, 54% and 17%, or with signs 39%, 54% and 17% (mark 30%); the sign is right in 1, 1 and 1 of 1 (mark 100%). That misses.", "Undoped oxides' soft modes at room temperature, in r²SCAN+rVV10, PBEsol and the LDA: 11 values are off by a mean 17%, 27% and 15%, or with signs −14%, −27% and −9% (mark 15%). That misses.", "Lattice constants from rutile to RuO₂, IrO₂ and SnO₂, in r²SCAN+rVV10, PBEsol and the LDA: 6 changes are off by 10%, 17% and 16% of their mean size (mark 20%); the sign is right in 6, 6 and 6 of 6 (mark 100%). That passes.", "Undoped oxides' lattice constants at room temperature, in r²SCAN+rVV10, PBEsol and the LDA: 12 values are off by a mean 0.2%, 0.3% and 1.2%, or with signs −0.2%, −0.3% and −1.2% (mark 0.5%). That passes.", "Undoped oxides' optical permittivity, which for the first method is PBEsol's on its structure, in r²SCAN+rVV10, PBEsol and the LDA: 7 values are off by a mean 15%, 16% and 15%, or with signs 15%, 16% and 15% (mark 10%). That misses.", "Undoped oxides' gaps, mostly optical ones, in HSE06, the dielectric-dependent hybrid, r²SCAN+rVV10, PBEsol and the LDA: 18 values are off by a mean 8%, 6%, 29%, 42% and 40%, or with signs −2.6%, 3.0%, −29%, −42% and −40% (mark 10%); 11 changes are off by 38%, 20%, 38%, 48% and 43% of their mean size (mark 50%); the sign is right in 10, 11, 10, 9 and 10 of 11 (mark 80%). That passes.", "A ferroelectric cell's permittivity is that of one frozen domain. So a dopant or strain that makes it more polar can lower it here, and yet raise it at room temperature, by bringing the Curie point nearer. No such permittivity has a check against measurements.", "A finer k-mesh moved a soft mode's force constant by up to 0.1 eV/Å² in rutile, anatase and SrTiO₃, which is about 3% of a permittivity of 100, and 30% of one of 1,000. Equivalent axes can differ by as much. Four cases were repeated whole on finer meshes, which moved their gaps by under 1%.", "In the first 63 repeats in Quantum ESPRESSO, with other potentials, PBEsol's 1/ε differed by a median 3%. Soft crystals differed more: KTaO₃'s permittivity was about 330 here and 2,500 there, and BaO's 109 and 75.", "The learned potential slightly favours polar forms. Of the first 135 cells that were searched again from another seed, two ended lower, by 1 and 4 meV per formula unit. "], "doubts": ["Some of these results are doubtful; see the notes after them."], "static_permittivity_normal_to_the_film": {"r²SCAN+rVV10": 181, "PBEsol": 172, "LDA": 265}, "static_permittivity_along_a_b_c": {"r²SCAN+rVV10": [247, 247, 181], "PBEsol": [215, 215, 172], "LDA": [252, 252, 265]}, "mean_static_permittivity": {"r²SCAN+rVV10": 225, "PBEsol": 201, "LDA": 256}, "principal_static_permittivities": {"r²SCAN+rVV10": [29.2, 181, 464], "PBEsol": [29.2, 172, 401], "LDA": [36.0, 265, 467]}, "optical_permittivity_along_a_b_c": {"PBEsol on the r²SCAN+rVV10 structure": [7.24, 7.24, 7.62], "PBEsol": [7.21, 7.21, 7.62], "LDA": [7.47, 7.47, 7.84]}, "normal to the film": {"static_permittivity's_numerical_range": {"r²SCAN+rVV10": [166, 201], "PBEsol": [158, 190], "LDA": [234, 306]}, "permittivity_between_fields_of_±1_MV_per_cm": {"r²SCAN+rVV10": 172, "PBEsol": 163, "LDA": 233}, "polarisation_gained_in_each_field_uC_per_cm2": {"r²SCAN+rVV10": [15.15, 15.15], "PBEsol": [14.37, 14.37], "LDA": [20.54, 20.54]}, "energy_stored_in_each_field_J_per_cm3": {"r²SCAN+rVV10": [7.34, 7.34], "PBEsol": [6.94, 6.94], "LDA": [9.6, 9.6]}}, "soft_mode_along_a_b_c_per_cm": {"r²SCAN+rVV10": [41, 41, 67], "PBEsol": [43, 43, 66], "LDA": [42, 42, 60]}, "its_share_of_the_ions'_permittivity": {"r²SCAN+rVV10": [0.91, 0.91, 0.78], "PBEsol": [0.9, 0.9, 0.76], "LDA": [0.89, 0.89, 0.84]}, "the_cell's_lowest_and_highest_optical_vibration_per_cm": {"PBEsol": [23, 788]}, "gap_eV": {"r²SCAN+rVV10": 2.32, "PBEsol": 1.99, "LDA": 1.76, "HSE06": 3.2, "dielectric-dependent hybrid": 3.05}, "dielectric-dependent_hybrid's_share_of_exact_exchange": 0.136, "space_group": {"r²SCAN+rVV10": "Amm2, with a polar distortion", "PBEsol": "Amm2, with a polar distortion", "LDA": "Amm2, with a polar distortion"}, "a_b_c_A": {"r²SCAN+rVV10": [4.026, 4.026, 3.867], "PBEsol": [4.031, 4.031, 3.854], "LDA": [3.962, 3.962, 3.843]}, "angles_deg": {"r²SCAN+rVV10": [90.0, 90.0, 90.0], "PBEsol": [90.0, 90.0, 90.0], "LDA": [90.0, 90.0, 90.0]}, "volume_per_formula_unit_A3": {"r²SCAN+rVV10": 62.67, "PBEsol": 62.61, "LDA": 60.32}, "mean_polar_shift_of_Ti_along_a_b_c_A": {"r²SCAN+rVV10": [-0.2, 0.2, 0.0], "PBEsol": [-0.204, 0.204, 0.0], "LDA": [-0.174, 0.174, 0.0]}, "polarisation_of_the_ions'_shifts_by_formal_charges_uC_per_cm2": {"r²SCAN+rVV10": 49.4, "PBEsol": 50.2, "LDA": 45.2}, "mean_angle_at_the_anions_that_join_octahedra_deg": {"r²SCAN+rVV10": 166.5, "PBEsol": 166.2, "LDA": 167.7}, "as_a_film": {"normal_along_a_b_c": [0.0, 0.0, 1.0], "mean_stress_in_the_plane_GPa": {"r²SCAN+rVV10": 1.7, "PBEsol": 1.9, "LDA": 1.5}, "energy_over_the_stress-free_cell_meV_per_formula_unit": {"r²SCAN+rVV10": 35.0, "PBEsol": 37.1, "LDA": 17.7}}, "what_explains_them_in_r²SCAN+rVV10": {"by_element": {"Pb": {"mean_bond_A": 2.687, "shortest_bond_A": 2.422, "coordination": 9.1, "largest_shift_A": 0.4, "mean_PBEsol_born_charge_along_a_b_c_e": [3.7, 3.7, 3.78]}, "Ti": {"mean_bond_A": 1.923, "shortest_bond_A": 1.837, "coordination": 4.9, "largest_shift_A": 0.28, "mean_PBEsol_born_charge_along_a_b_c_e": [5.69, 5.69, 6.37]}, "O": {"largest_shift_A": 0.03, "mean_PBEsol_born_charge_along_a_b_c_e": [-3.13, -3.13, -3.38]}}, "framework's_bonds": {"ideal": 24, "lost": 0, "new": 0}, "valence_edge": {"over_the_mean_potential_at_the_oxygen_cores_eV": 122.93, "elements'_shares": {"O": 0.66, "Pb": 0.33}}, "conduction_edge": {"over_the_mean_potential_at_the_oxygen_cores_eV": 125.26, "elements'_shares": {"Ti": 0.92, "O": 0.07}}}, "changes": {"from": "perovskite PbTiO₃, as a (001) film at 0% biaxial strain", "1000 over the static permittivity normal to the film": {"r²SCAN+rVV10": 3.0, "PBEsol": 2.8, "LDA": 3.1, "methods_agree_on_the_sign": "yes"}, "1000 over the mean static permittivity": {"r²SCAN+rVV10": 1.4, "PBEsol": 1.5, "LDA": 2.4, "methods_agree_on_the_sign": "yes"}, "the permittivity between fields of ±1 MV/cm normal to the film": {"r²SCAN+rVV10": -125.0, "PBEsol": -104.0, "LDA": -196.0, "methods_agree_on_the_sign": "yes"}, "the gap, in eV": {"r²SCAN+rVV10": 0.06, "PBEsol": 0.08, "LDA": 0.05, "HSE06": 0.08, "dielectric-dependent hybrid": 0.1, "methods_agree_on_the_sign": "yes"}}, "r²SCAN+rVV10_structure": {"cell_A": [[4.026, 4.026, 0.0], [4.026, -4.026, 0.0], [0.0, 0.0, -7.733]], "fractional_positions": {"Pb": "0.0000 0.9539 0.5000; 0.0000 0.9539 0.0000; 0.5000 0.4539 0.5000; 0.5000 0.4539 0.0000", "Ti": "0.0000 0.4742 0.7500; 0.0000 0.4742 0.2500; 0.5000 0.9742 0.7500; 0.5000 0.9742 0.2500", "O": "0.0000 0.5284 0.5000; 0.0000 0.5284 0.0000; 0.2512 0.2717 0.7500; 0.5000 0.0284 0.5000; 0.2512 0.2717 0.2500; 0.5000 0.0284 0.0000; 0.2488 0.7717 0.7500; 0.2488 0.7717 0.2500; 0.7488 0.2717 0.7500; 0.7512 0.7717 0.7500; 0.7488 0.2717 0.2500; 0.7512 0.7717 0.2500"}}, "notes_on_the_results": {"doubts": ["In r²SCAN+rVV10, PBEsol and the LDA the cell is polar, so its permittivity may be a frozen ferroelectric's, and far from that at room temperature."]}, "run_times": ["a search with the learned potential PET-MAD, 2 runs (20 atoms): 68 to 76 s each on 16 vCPUs (AMD EPYC, Intel Xeon).", "PBEsol relaxation in VASP, 4 runs (20 atoms): 95 to 377 s each on 16 vCPUs (AMD EPYC, Intel Xeon).", "PBEsol forces on displaced atoms in VASP, 2 runs (20 atoms): 886 to 895 s each on 16 vCPUs (AMD EPYC).", "r²SCAN+rVV10 relaxation in VASP, 2 runs (20 atoms): 634 to 903 s each on 16 vCPUs (AMD EPYC, Intel Xeon).", "PBEsol permittivity and Born charges by perturbation theory in VASP, 3 runs (20 atoms): 1,124 to 1,710 s each on 16 vCPUs (AMD EPYC).", "r²SCAN+rVV10 forces on displaced atoms in VASP, 4 runs (20 atoms): 616 to 1,165 s each on 16 vCPUs (AMD EPYC, Intel Xeon).", "r²SCAN+rVV10 relaxation under constant forces in VASP (20 atoms): 1,404 s on 16 vCPUs (AMD EPYC).", "r²SCAN+rVV10 levels on a fine mesh in VASP (20 atoms): 349 s on 16 vCPUs (AMD EPYC).", "PBEsol relaxation under constant forces in VASP (20 atoms): 256 s on 16 vCPUs (AMD EPYC).", "PBEsol levels on a fine mesh in VASP, 3 runs (20 atoms): 129 to 273 s each on 16 vCPUs (AMD EPYC, Intel Xeon).", "LDA relaxation in VASP, 2 runs (20 atoms): 368 to 854 s each on 16 vCPUs (AMD EPYC).", "LDA forces on displaced atoms in VASP, 2 runs (20 atoms): 695 to 1,448 s each on 16 vCPUs (AMD EPYC).", "LDA permittivity and Born charges by perturbation theory in VASP (20 atoms): 1,482 s on 16 vCPUs (Intel Xeon).", "LDA relaxation under constant forces in VASP (20 atoms): 298 s on 16 vCPUs (AMD EPYC).", "LDA levels on a fine mesh in VASP (20 atoms): 242 s on 16 vCPUs (AMD EPYC).", "HSE06 single point in VASP, 2 runs (20 atoms): 448 to 578 s each on 32 vCPUs (Intel Xeon).", "dielectric-dependent hybrid single point in VASP (20 atoms): 501 s on 32 vCPUs (AMD EPYC)."]}